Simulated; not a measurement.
{"formula": "ErMoO4F", "space_group": "P2_1/c", "property": "elastic stiffness", "method": {"name": "r²SCAN, from the stresses under strains of about 1% with the atoms relaxed, at 0 K", "program": "our DFT code", "known_error": "In our tests of r²SCAN on semiconductors and insulators without moments, the bulk modulus was typically 6% from the measured one (167 crystals), and the shear modulus 4%, mostly too high (57)."}, "notes": ["The constants are the independent ones, in Voigt's notation, with x along a and y in the plane of a and b.", "The first three moduli are a polycrystal's, as Hill's means of Reuss's and Voigt's bounds, and they give the sound speeds and the Debye temperature. The hydrostatic bulk modulus is a single crystal's, in the limit of zero pressure. The minimum conductivity is Cahill's estimate of what vibrations alone would carry in the same solid fully disordered, at high temperature, and isn't the crystal's.", "An elastically stable crystal can still have unstable vibrations.", "With 4f held in the core, any softening from those electrons' order or their response to a strain is left out. In our tests on 19 such crystals of trivalent lanthanides, eight of them elements, the bulk modulus was typically 4% from the measured one.", "The remaining notes are on the crystal's structure and ground state.", "Er is calculated as trivalent, with its 4f electrons held in the core, so their moment and levels are left out. Its PAW file is pslibrary's, regenerated with an added f projector that was set by agreement with VASP.", "The gap in r²SCAN is usually too narrow, but the 4f levels that are left out, above all Pr's and Tb's, can really lie inside a wide gap, and make the real one narrower still."], "structure": {"cell": {"a": 5.161, "b": 12.183, "c": 6.587, "beta": 113.22}, "sites": [["Er", "4e", 0.1388, 0.0506, 0.3006], ["Mo", "4e", 0.4221, 0.1437, 0.871], ["O", "4e", 0.1905, 0.0651, 0.9625], ["O", "4e", 0.2602, 0.6536, 0.4039], ["O", "4e", 0.3081, 0.2219, 0.2945], ["O", "4e", 0.4976, 0.069, 0.6628], ["F", "4e", 0.0427, 0.5984, 0.9623]], "relaxed_in": "r²SCAN", "starting_structure": "a calculated one from the Materials Project"}, "values": {"bulk_modulus_GPa": 97.8, "shear_modulus_GPa": 43.6, "young_modulus_GPa": 114, "poisson_ratio": 0.31, "elastically_stable": true, "elastic_constants_GPa": {"C11": 160, "C12": 70.2, "C13": 66.2, "C22": 153, "C23": 64.2, "C33": 167, "C44": 40.5, "C55": 44.2, "C66": 42.5, "C15": -2.2, "C25": 4.2, "C35": -11.9, "C46": 4.7}, "density_g_per_cm3": 6.04, "hydrostatic_bulk_modulus_GPa": 97.7, "bulk_modulus_bounds_GPa": [97.7, 98.0], "shear_modulus_bounds_GPa": [43.1, 44.1], "universal_anisotropy_index": 0.11, "bulk_over_shear_modulus": 2.24, "young_moduli_along_x_y_z_GPa": [118, 112, 126], "linear_compressibilities_along_x_y_z_per_TPa": [3.31, 3.59, 3.34], "longitudinal_sound_speed_km_per_s": 5.08, "transverse_sound_speed_km_per_s": 2.69, "mean_sound_speed_km_per_s": 3.0, "debye_temperature_K": 375, "minimum_lattice_thermal_conductivity_W_per_m_K": 1.0}, "ground_state": {"method": "r²SCAN", "program": "our DFT code", "energy_above_hull_meV_per_atom": 0, "magnetic_order_without_4f_moments": "none"}, "run_times": {"this_property": ["Our DFT code, r²SCAN relaxation in a fixed cell for the elastic constants, 9 runs (28 atoms, 48 k-points): from 18 s (3 steps) to 41 s (6 steps) on 16 vCPUs (AMD EPYC), summing to 4.6 min."]}}